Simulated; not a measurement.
{"step": "Al(N(CH3)2)(C2H5)2* → Al(N(CH3)2)(C2H5)* + C2H5*", "face": "D0₂₃-ZrAl₃(110)", "about": "Part of a network of reactions for the thermal atomic layer deposition of ZrAl3 on itself. The slab was cut from the crystal at rev-vdW-DF2's lattice (a = 4.007, c = 17.296 Å), and is 8.6 Å thick, with its lowest 57% of atoms held and Al outermost. In rev-vdW-DF2 it had the lowest surface energy of 26 endings of 5 low-index faces that aren't polar, each in its smallest cell, at chemical potentials midway between those of the film's equilibria with its two neighbouring solids. In rev-vdW-DF2's tests of this slab with Cl, CO and an adatom, a finer k-mesh than the energies' moved an energy of adsorption by up to 0.03 eV (1.9%), a wider cell (where the site was the same) by 0.01 eV (0.7%), and more held layers by 0.05 eV (3.6%), where the percentages are of those energies' mean size. The film is taken to be this form of the crystal, though it may grow in another, or be amorphous.", "method": "Plane-wave PAW DFT in our DFT code. rev-vdW-DF2 made the structures and vibrations, from starts that learned potentials proposed, and r²SCAN+rVV10, optB88-vdW and RPBE are single points on those structures. optB88-vdW is close kin to rev-vdW-DF2, so their agreement shows little, and RPBE has no dispersion, so it binds large fragments too weakly. A star marks what is adsorbed. Each fragment is alone in its cell on a clean face, where a film that grows is crowded and rough. Energies are electronic, with no zero-point energy unless they say so. The slab is Al66Zr18, with its lowest 48 atoms held, in a cell of 1.47 nm² by 27.5 Å, with a dipole correction. Its k-mesh is 2×2 shifted for structures and 3×3 shifted for energies, which are extrapolated from a Gaussian smearing of 0.2 eV. Each energy had a search for lower electronic states. rev-vdW-DF2's also tested for a magnet, and the other methods have spin only where it found one. Wavenumbers are with the slab held still, so by the reduced mass the stretch of a bond to one of its atoms is too low, by up to about half where that atom is much the lighter. Reactants and products are each at their lowest found, and apart, from runs that aren't among those timed here. Free molecules and solids were relaxed in rev-vdW-DF2 too, in cells and meshes of their own, and each method has one cutoff for them and the slab. Atoms count as bonded within 1.22 times the sum of their covalent radii plus 0.1 Å, and hollows of different stacking aren't told apart.", "search": "The learned potential PET-MAD began 18 scans and 40 guesses with the bonds half made, and refined the lowest, which it also tried at 24 other places. Another learned potential climbed from 32 copies of the lowest tops. DFT tried 3 of the lowest paths, and a lower one may exist. Moves between sites and conformers are taken to be faster than the step. One calculator jumped between all these structures, which is the likely cause of any warning on its trajectory's energy.", "known_errors": ["Against 15 barriers of small molecules on Ru, Rh, Ir and NiAl, derived from measurements (three are those of functionals that match molecular beams, one of them RPBE), the mean absolute error was 0.41 eV (46% of the mean size) in rev-vdW-DF2, 0.50 (55%) in r²SCAN+rVV10, 0.35 (39%) in optB88-vdW and 0.16 (18%) in RPBE. On average rev-vdW-DF2 put the 7 from the gas 0.56 eV (77%) too low, the 5 splittings on the surface 0.29 eV (31%) too low and the 3 recombinations 0.28 eV (22%) too high. In rev-vdW-DF2, 29 differences between them of over 0.2 eV (0.87 on average) were 58% off, and 86% had the right sign. So rev-vdW-DF2 missed our pass mark (0.2 eV and 25%, with differences under 50% off and 85% right in sign). RPBE met it. Trends between faces are barely tested. No measured case had a halogen, a precursor or a large ligand, or was on Mo or a silicide.", "In all 26 whole reactions that were checked against tabulated enthalpies (of metal halides, carbonyls and RuO₄), all four methods put the way from the gaseous precursor to the film too far uphill, by a mean 1.6 to 1.9 eV a molecule (47% to 57% of the mean size). Their spread doesn't show this error, and how it's shared among the steps is unknown.", "A random 162 steps were searched again on PET-MAD alone, about three times as hard and from another seed. In rev-vdW-DF2 its top was over 0.1 eV lower (about 14% of a typical barrier) in 24, and that much higher in 11. Only 10 of the lower ones were converged saddles that lead to the products, and those were at most 0.5 eV lower.", "As a test of the program alone, VASP made r²SCAN+rVV10 single points on the same structures for 1099 steps of smaller fragments without spin. Its barriers differed from our DFT code's by a mean 0.004 eV (0.6% of their mean size), and by at most 0.03."], "outcome": "The top is a saddle that was converged on DFT's forces, with a negative curvature along its mode. DFT relaxations from its two sides gave the structures before and after it. Those could stop at 0.05 eV/Å, so either may be a shelf and no true minimum.", "top_above_the_reactants_eV": {"rev-vdW-DF2": 0.19, "r²SCAN+rVV10": 0.25, "optB88-vdW": 0.21, "RPBE": 0.08, "range": "0.17 eV, 93% of their mean size (0.06 eV without RPBE)"}, "top_above_the_free_molecule_eV": {"rev-vdW-DF2": -1.95, "r²SCAN+rVV10": -2.11, "optB88-vdW": -1.92, "RPBE": -0.54, "range": "1.57 eV, 96% of their mean size (0.19 eV without RPBE)", "signs": "agree"}, "reaction_energy_eV": {"rev-vdW-DF2": -0.19, "r²SCAN+rVV10": -0.08, "optB88-vdW": -0.2, "RPBE": -0.43, "range": "0.35 eV, 156% of their mean size (0.12 eV without RPBE)", "signs": "agree"}, "rates": {"about": "By transition-state theory, at kT/h over the highest in free energy of the top and the two sides, with no tunnelling, diffusion or count of equivalent paths. Where two fragments meet, a constant is per site, and is to be multiplied by both coverages. The adsorbate's atoms vibrate harmonically on a rigid slab, with imaginary modes and those under 50 cm⁻¹ raised to that, which understates the entropy of what is loosely bound.", "°C": [200, 300, 400], "forward": {"rev-vdW-DF2_zero_point_change_to_the_top_eV": -0.04, "rev-vdW-DF2_prefactor_over_the_top_at_300_°C_per_s": "2.3e+13", "log10_rate_constant_per_s": {"rev-vdW-DF2": [11.7, 12.1, 12.3], "r²SCAN+rVV10": [11.0, 11.5, 11.8], "optB88-vdW": [11.5, 11.9, 12.1], "RPBE": [12.8, 13.0, 13.1], "range": [1.8, 1.5, 1.3], "range_without_RPBE": [0.7, 0.6, 0.5]}}, "backward": {"rev-vdW-DF2_zero_point_change_to_the_top_eV": -0.02, "rev-vdW-DF2_prefactor_over_the_top_at_300_°C_per_s": "1.6e+12", "log10_rate_constant_per_s": {"rev-vdW-DF2": [8.4, 9.0, 9.5], "r²SCAN+rVV10": [8.9, 9.5, 9.9], "optB88-vdW": [8.1, 8.8, 9.3], "RPBE": [7.0, 7.9, 8.6], "range": [1.9, 1.6, 1.3], "range_without_RPBE": [0.8, 0.7, 0.6]}}, "from_the_gas": {"about": "Of an ideal gas that is trapped at every collision, and then either leaves or takes this step, on 15 sites a nm².", "collisions_per_site_and_s_at_10_Pa": [7100.0, 6500.0, 6000.0], "log10_chance_per_collision": {"rev-vdW-DF2": [0.0, 0.0, 0.0], "r²SCAN+rVV10": [0.0, 0.0, 0.0], "optB88-vdW": [0.0, 0.0, 0.0], "RPBE": [-1.0, -1.8, -2.4], "range": [1.0, 1.8, 2.4], "range_without_RPBE": [0.0, 0.0, 0.0]}}}, "in_rev-vdW-DF2": {"apart": {"Al(N(CH3)2)(C2H5)2*": "Al to 2 Al and 1 Zr; C to 1 Al; N to 1 Al", "Al(N(CH3)2)(C2H5)*": "Al to 4 Al and 1 Zr; N to 1 Al", "C2H5*": "C to 1 Al"}, "along_the_path": {"before": {"eV_against_the_top_on_the_structures_mesh": -0.19, "parting_Al1–C9_Å": 2.31, "bonded": "Al to 2 Al and 1 Zr; C to 1 Al; N to 1 Al"}, "top": {"eV_against_the_top_on_the_structures_mesh": 0.0, "parting_Al1–C9_Å": 3.64, "bonded": "Al to 3 Al and 1 Zr; C to 1 Al; N to 1 Al"}, "after": {"eV_against_the_top_on_the_structures_mesh": -0.29, "parting_Al1–C9_Å": 4.43, "bonded": "Al to 4 Al and 1 Zr; C to 1 Al; N to 1 Al"}}, "at_the_top": {"bonds_to_the_slab_Å": {"Al1–Al(s)": [2.78, 2.97, 3.06], "Al1–Zr(s)": [2.82], "C9–Al(s)": [2.12], "N20–Al(s)": [2.0]}, "own_bonds_Å": {"Al1–C2": 2.0, "C2–C5": 1.54, "C9–C12": 1.54, "Al1–N20": 2.02, "C16–N20": 1.48, "N20–C21": 1.48}, "bader_charge_e": -1.29, "bader_charges_e": {"Al1": 1.13, "C2": -0.65, "C5": 0.03, "C9": -0.71, "C12": 0.02, "C16": 0.3, "N20": -1.5, "C21": 0.28}, "work_function_eV": {"clean": 4.21, "with_it": 3.69}, "d_band_centre_of_the_bonded_atoms_when_clean_eV": 1.24, "largest_move_of_a_slab_atom_Å": 0.14, "wavenumbers_cm-1": "88i 27 52 71 81 96 113 123 127 131 157 187 190 200 219 229 259 280 299 318 363 438 456 479 563 605 851 888 895 930 931 967 977 1022 1071 1095 1129 1134 1165 1187 1204 1212 1358 1370 1381 1387 1390 1410 1416 1428 1434 1437 1439 1443 1451 1455 2869 2871 2892 2898 2900 2912 2926 2931 2931 2944 2952 2960 2970 2982 3004 3009", "structure_Å": "Al1 0.00 0.00 1.37; C2 0.44 -1.10 2.98; H3 0.00 -2.11 2.85; H4 -0.06 -0.68 3.87; C5 1.95 -1.27 3.26; H6 2.45 -0.30 3.43; H7 2.13 -1.89 4.15; H8 2.47 -1.75 2.42; C9 -3.58 -0.40 1.91; H10 -3.24 0.45 2.53; H11 -4.68 -0.27 1.93; C12 -3.18 -1.72 2.61; H13 -3.76 -2.58 2.24; H14 -3.35 -1.67 3.70; H15 -2.13 -1.97 2.44; C16 -1.20 2.28 2.98; H17 -2.20 2.14 2.54; H18 -1.12 1.69 3.91; H19 -1.11 3.35 3.24; N20 -0.16 1.91 2.01; C21 1.15 2.32 2.56; H22 1.97 2.02 1.88; H23 1.20 3.42 2.68; H24 1.32 1.86 3.55; Zr(s) -0.17 -0.12 -1.44; Al(s) -0.63 2.40 0.13; Al(s) -2.68 0.30 0.13; Al(s) 2.47 -0.67 -0.32"}}, "notes": ["No barrier was sought between the gas and its adsorbed state."], "run_times": ["a search for a fragment's poses with the learned potential PET-MAD (108 atoms): 830 s on 16 vCPUs (Intel Xeon).", "a search for a step's saddles with the learned potential PET-MAD (108 atoms): 1,827 s on 16 vCPUs (AMD EPYC).", "rev-vdW-DF2 search for a saddle and its ends in our DFT code, with the learned potential PET-MAD choosing the steps, 2 runs (108 atoms): 164 to 1,006 s each on 16 vCPUs (AMD EPYC).", "rev-vdW-DF2 relaxation of a slab in our DFT code (84 atoms): 34 s on 16 vCPUs (Intel Xeon).", "rev-vdW-DF2 single point on a slab in our DFT code, with a search for lower electronic states, 3 runs (84 to 108 atoms): 20 to 343 s each on 16 vCPUs (AMD EPYC).", "r²SCAN+rVV10 single point on a slab in our DFT code, with a search for lower electronic states, 2 runs (84 to 108 atoms): 112 to 271 s each on 16 vCPUs (AMD EPYC, Intel Xeon).", "optB88-vdW single point on a slab in our DFT code, with a search for lower electronic states, 2 runs (84 to 108 atoms): 53 to 71 s each on 16 vCPUs (AMD EPYC).", "RPBE single point on a slab in our DFT code, with a search for lower electronic states, 2 runs (84 to 108 atoms): 30 to 38 s each on 16 vCPUs (AMD EPYC).", "searches for saddles and their ends with a learned potential, and not DFT (108 atoms): 33 s on one shared H100.", "rev-vdW-DF2 force constants of an adsorbate by finite differences in our DFT code, 4 runs (108 atoms): 538 to 1,221 s each on 16 vCPUs (AMD EPYC, Intel Xeon)."]}